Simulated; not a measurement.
{"material": "amorphous Ta₅₀Al₃₁Zr₁₉ oxide", "family": "amorphous high-κ oxides", "design": {"base": "Ta", "second": "Zr", "second_percent": 19, "third": "Al", "third_percent": 31, "fourth": null, "fourth_percent": 0, "nitrogen": 0}, "nominal_atomic_percent": {"Al": 10.02, "O": 67.69, "Ta": 16.16, "Zr": 6.14}, "method": "One cell of this glass, which learned potentials quenched from the melt and DFT then relaxed. One cell's values scatter about the glass's. Springs kept the hot anions from pairing. So fast a quench leaves more disorder than a real glass has, and the composition may really crystallise or unmix. VASP then calculated the cells in r²SCAN+rVV10 at one k-point, without spin. A cell counts as relaxed if no force is over 0.15 eV/Å. A learned potential proposes how the ions follow a strain or a field, and directions in which it slides are pinned. That can leave one cell's modulus a fifth too high. The moduli are Voigt's averages, an upper bound. Neighbours are counted within 1.32 times the cation's usual distance to its three nearest anions, and their means are over the cations. The mean bond length averages each kind of bond's median. The formation energy is from the elements' crystals and molecules, whose runs had their own cutoff and k-meshes, with no correction. The electrons' responses are plain r²SCAN's. The spectrum is of independent electrons on a finer mesh, with the empty bands raised by HSE06's shift. Tauc's line is fitted where α is 30,000 to 200,000 per cm, and no gap is given where it ends well below the cells' lowest transitions. The index is at 633 nm, from ε∞ in a finite field, with that spectrum's dispersion.", "check_against_measurements": {"summary": "Against measurements on dense films and bulk glasses of oxides and oxynitrides, this method's mean error, and its root-mean-square error in a change, were: density 1% low and 5% (45 cases); Young's modulus 18% low and 21% (29 cases); index 1% high and 3% (34 cases); dielectric constant κ 3% low and 37% (76 cases); Tauc gap 13% low and 23% (31 cases, and 1 with no value). Over amorphous materials of all sorts, they were 1% high and 2% for 50 bond lengths, and 1% high and 13% for 53 coordination numbers. No formation energy or thermal conductivity was compared.", "properties": {"density": {"bar": "met", "least_change_taken_as_resolved": "12%"}, "Young's modulus": {"bar": "missed, with an error in a change of 21% (23% among films), against a bar of 11% and 64% for predicting no change", "least_change_taken_as_resolved": "26%"}, "refractive index": {"bar": "missed, with an error in a change of 4.1% among films, against a bar of 3.5% and 19% for predicting no change", "least_change_taken_as_resolved": "7%"}, "dielectric constant κ": {"bar": "missed, with an error in a change of 37% (45% among films), against a bar of 15% and 90% for predicting no change", "least_change_taken_as_resolved": "57%"}, "Tauc gap": {"bar": "missed, with an error in a change of 23%, against a bar of 9% and 39% for predicting no change", "least_change_taken_as_resolved": "26%"}, "mean bond length": {"bar": "missed, with an error in a change of 2.7% among films, against a bar of 2% and 22% for predicting no change", "least_change_taken_as_resolved": "4%"}, "mean coordination number": {"bar": "missed, with an error in a change of 13% (15% among films), against a bar of 10% and 69% for predicting no change", "least_change_taken_as_resolved": "17%"}}}, "atoms_in_the_cell": {"Al": 10, "O": 67, "Ta": 16, "Zr": 6}, "density_g_per_cm3": 6.376, "youngs_modulus_gpa": 123.524, "mean_coordination": 5.656, "mean_bond_length_angstrom": 1.968, "formation_energy_ev_per_atom": -3.176, "bulk_modulus_gpa": 104.419, "shear_modulus_gpa": 47.406, "failures": [], "structure_from_the_learned_potential": {"cubic_cell_side_angstrom": 10.748, "positions_angstrom": {"Al": [[8.4, 8.915, 3.121], [3.1, 9.371, 9.242], [2.239, 1.425, 9.854], [0.839, 2.986, 4.755], [0.408, 8.363, 2.686], [6.951, 1.08, 7.246], [4.333, 5.492, 2.099], [1.232, 6.111, 1.311], [8.96, 0.517, 9.544], [7.174, 10.588, 4.778]], "O": [[0.368, 7.601, 0.836], [7.666, 5.227, 7.873], [4.168, 3.671, 2.058], [7.923, 8.223, 1.537], [1.057, 4.798, 4.848], [7.28, 3.097, 4.362], [9.502, 1.313, 0.261], [6.349, 2.205, 1.334], [6.028, 0.859, 3.981], [1.614, 0.669, 2.161], [7.253, 0.738, 8.997], [8.287, 4.242, 0.268], [1.613, 8.394, 7.983], [3.756, 8.597, 5.447], [0.249, 4.872, 0.659], [8.201, 0.687, 5.994], [5.979, 7.447, 10.328], [1.079, 6.675, 2.997], [4.865, 4.443, 6.522], [3.069, 0.298, 4.99], [4.116, 7.889, 8.463], [10.142, 9.581, 1.815], [10.368, 2.951, 6.285], [9.385, 5.4, 3.057], [9.215, 9.574, 9.873], [9.831, 3.385, 9.107], [5.222, 7.062, 2.186], [3.873, 5.714, 3.887], [4.004, 1.291, 2.618], [10.46, 9.688, 5.89], [4.497, 3.105, 4.577], [3.434, 8.145, 0.043], [6.904, 8.417, 7.972], [2.381, 5.931, 9.198], [0.736, 7.286, 5.827], [6.884, 8.927, 4.102], [1.291, 2.501, 0.25], [4.282, 9.284, 2.741], [4.702, 10.045, 9.93], [2.339, 2.942, 5.771], [1.534, 9.255, 3.733], [5.14, 5.25, 0.373], [10.577, 5.581, 7.803], [3.725, 1.729, 0.09], [2.704, 2.244, 8.408], [5.976, 3.152, 9.654], [5.426, 5.629, 8.731], [9.8, 2.808, 2.18], [8.566, 10.67, 3.48], [6.056, 10.368, 6.396], [6.784, 6.258, 4.289], [9.134, 5.239, 5.555], [2.782, 5.835, 6.589], [3.502, 10.136, 7.492], [5.378, 2.016, 7.383], [1.927, 10.505, 9.812], [9.825, 0.855, 8.099], [2.92, 5.843, 1.015], [8.659, 6.916, 9.879], [1.362, 0.581, 6.711], [0.007, 1.418, 4.39], [9.74, 7.927, 3.759], [5.619, 7.271, 6.152], [1.711, 3.141, 3.133], [6.503, 4.475, 2.496], [6.425, 10.451, 0.979], [7.678, 2.925, 7.286]], "Ta": [[10.193, 0.714, 6.298], [3.361, 4.543, 5.304], [2.695, 2.449, 1.729], [1.423, 6.556, 7.621], [2.956, 10.507, 3.26], [10.097, 3.29, 0.37], [9.359, 8.252, 0.321], [3.981, 6.489, 10.024], [6.051, 3.903, 7.849], [7.874, 4.873, 4.017], [10.591, 6.198, 4.491], [5.049, 8.796, 7.008], [7.048, 6.868, 8.874], [5.696, 2.51, 3.31], [6.528, 3.956, 0.637], [9.385, 4.062, 7.455]], "Zr": [[3.375, 1.437, 6.837], [1.763, 9.42, 6.066], [5.663, 0.953, 10.403], [10.103, 0.841, 2.488], [5.34, 8.833, 0.941], [5.214, 7.649, 4.156]]}}, "structure_relaxed_by_dft": {"cubic_cell_side_angstrom": 10.761, "positions_angstrom": {"Al": [[8.416, 8.947, 3.117], [3.127, 9.378, 9.259], [2.228, 1.403, 9.876], [0.841, 2.994, 4.768], [0.407, 8.367, 2.692], [6.973, 1.094, 7.267], [4.358, 5.501, 2.101], [1.241, 6.126, 1.323], [9.001, 0.524, 9.554], [7.187, 10.601, 4.797]], "O": [[0.367, 7.609, 0.852], [7.663, 5.223, 7.88], [4.172, 3.677, 2.021], [7.901, 8.271, 1.529], [1.076, 4.811, 4.864], [7.301, 3.07, 4.332], [9.546, 1.316, 0.263], [6.343, 2.217, 1.338], [6.019, 0.842, 4.003], [1.622, 0.68, 2.173], [7.302, 0.763, 9.021], [8.302, 4.237, 0.297], [1.625, 8.395, 7.977], [3.762, 8.601, 5.453], [0.277, 4.865, 0.682], [8.219, 0.687, 6.015], [5.973, 7.457, 10.329], [1.072, 6.674, 3.012], [4.811, 4.399, 6.552], [3.096, 0.291, 5.011], [4.126, 7.902, 8.478], [10.126, 9.581, 1.839], [10.397, 2.955, 6.299], [9.394, 5.406, 3.054], [9.219, 9.591, 9.895], [9.804, 3.393, 9.128], [5.248, 7.075, 2.189], [3.888, 5.728, 3.879], [3.991, 1.306, 2.637], [10.468, 9.695, 5.874], [4.504, 3.149, 4.543], [3.448, 8.182, 0.047], [6.903, 8.458, 7.994], [2.393, 5.939, 9.198], [0.739, 7.294, 5.825], [6.91, 8.939, 4.119], [1.287, 2.493, 0.246], [4.307, 9.301, 2.753], [4.747, 10.06, 9.892], [2.345, 2.932, 5.771], [1.532, 9.27, 3.731], [5.141, 5.271, 0.369], [10.58, 5.577, 7.797], [3.721, 1.706, 0.095], [2.675, 2.22, 8.421], [5.973, 3.168, 9.672], [5.431, 5.639, 8.731], [9.791, 2.814, 2.191], [8.577, 10.697, 3.497], [6.068, 10.395, 6.415], [6.801, 6.259, 4.313], [9.15, 5.215, 5.548], [2.795, 5.867, 6.573], [3.507, 10.146, 7.501], [5.386, 1.992, 7.44], [1.937, 10.49, 9.839], [9.87, 0.865, 8.115], [2.936, 5.889, 1.031], [8.647, 6.93, 9.897], [1.373, 0.569, 6.702], [0.013, 1.429, 4.395], [9.745, 7.928, 3.757], [5.627, 7.273, 6.171], [1.72, 3.158, 3.15], [6.479, 4.501, 2.499], [6.413, 10.493, 0.992], [7.673, 2.93, 7.269]], "Ta": [[10.218, 0.711, 6.301], [3.334, 4.551, 5.288], [2.687, 2.459, 1.725], [1.425, 6.553, 7.619], [2.973, 10.511, 3.279], [10.103, 3.302, 0.372], [9.362, 8.263, 0.329], [3.988, 6.505, 10.046], [6.043, 3.906, 7.86], [7.872, 4.86, 3.994], [10.586, 6.206, 4.505], [5.062, 8.821, 7.024], [7.046, 6.882, 8.867], [5.699, 2.49, 3.301], [6.527, 3.97, 0.635], [9.382, 4.065, 7.456]], "Zr": [[3.381, 1.44, 6.848], [1.775, 9.412, 6.071], [5.672, 0.961, 10.398], [10.125, 0.845, 2.491], [5.366, 8.843, 0.945], [5.233, 7.649, 4.171]]}}, "run_times": ["melt and quench on the learned potential PET-MAD-S 1.6, 4 runs (99 atoms): 3,850 to 4,087 s each on 4 vCPUs (Intel Xeon).", "r²SCAN+rVV10 relaxation in VASP, 6 runs (99 atoms): 561 to 1,331 s each on 16 vCPUs (AMD EPYC).", "r²SCAN response to a field in VASP, 4 runs (99 atoms): 965 to 2,912 s each on 16 vCPUs (AMD EPYC, Intel Xeon).", "r²SCAN+rVV10 force constants in VASP, 4 runs (99 atoms): 609 to 785 s each on 16 vCPUs (AMD EPYC).", "r²SCAN+rVV10 elastic constants in VASP, 5 runs (99 atoms): 813 to 1,848 s each on 16 vCPUs (AMD EPYC, Intel Xeon).", "HSE06 levels in VASP, 4 runs (99 atoms): 145 to 275 s each on 16 vCPUs (AMD EPYC, Intel Xeon).", "r²SCAN optical spectrum in VASP, 4 runs (99 atoms): 613 to 1,094 s each on 16 vCPUs (AMD EPYC, Intel Xeon).", "melt and quench on the learned potential PET-MAD-S 1.6 (with VASP's single points, to correct its pressure), 2 runs (99 atoms): 8,200 to 8,402 s each on 4 vCPUs (AMD EPYC).", "r²SCAN+rVV10 elastic constants in VASP, with no result: 1,126 s on 16 vCPUs (AMD EPYC)."]}